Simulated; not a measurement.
{"formula": "WO3", "space_group": "P2_12_12_1", "property": "Pockels effect", "method": {"name": "r²SCAN perturbation theory for χ⁽²⁾, the Raman tensors, the Born charges and the vibrations at Γ, in a clamped cell at 0 K and at low optical frequency", "program": "The DFT code, with our own scripts for combining those by Veithen, Gonze and Ghosez's formula", "known_error": "In our tests on ten bulk crystals with gaps over 1.5 eV in r²SCAN, a main entry was typically 16% from the measured one and 0.6 to 1.3 times it, but three or four times off against films of AlN and GaN, and other entries were rougher."}, "notes": ["r is in Voigt's notation, with x, y and z along a, b and c. Symmetry gives the entries that aren't listed, and all change sign in the inverted crystal.", "Each largest value is over all polarisations of the light and directions of the field. The field's sense, which isn't given, is the one that makes r positive, and its parts' signs follow that.", "A field E changes the refractive index n by −n³rE/2.", "A direction in square brackets is a lattice vector's.", "The values leave out spin–orbit coupling.", "The remaining notes are on the crystal's structure and ground state.", "The gap in r²SCAN is typically 20 to 30% too narrow, by our tests."], "values": {"largest_r_pm_per_V": 0.46, "largest_n3r_pm_per_V": 6.25, "largest_n3r_over_the_permittivity_along_the_field_pm_per_V": 0.61, "of_the_largest_r": {"light_polarised": "along [110]", "field": "along c", "electrons_part_pm_per_V": 0.04, "ions_part_pm_per_V": 0.42, "clamped_permittivity_along_the_field": 10.3, "vibrations_that_give_most": [{"frequency_cm-1": 267, "part_pm_per_V": 1.69, "kinetic_energy": "69% on O and 31% on W"}, {"frequency_cm-1": 206, "part_pm_per_V": -0.92, "kinetic_energy": "60% on O and 40% on W"}, {"frequency_cm-1": 372, "part_pm_per_V": -0.69, "kinetic_energy": "70% on O and 30% on W"}]}, "r_pm_per_V": {"r63": 0.46, "r41": -0.21, "r52": 0.05}, "electrons_parts_pm_per_V": {"r63": 0.04, "r41": 0.04, "r52": 0.05}, "ions_parts_pm_per_V": {"r63": 0.42, "r41": -0.25, "r52": 0.0}, "refractive_indices_for_light_polarised": {"along a": 2.345, "along b": 2.44, "along c": 2.14}}, "measured": ["Measured on WO3 (P21/c): refractive index 2.3.", "Measured on WO3 (P21/c): refractive index 2.5 (single crystal, 298 K, mean of principal indices, modified Chaulnes method)."], "structure": {"cell": {"a": 5.196, "b": 5.287, "c": 7.736}, "sites": [["W", "4a", 0.2348, 0.0028, 0.0361], ["O", "4a", 0.0364, 0.2873, 0.0329], ["O", "4a", 0.0306, 0.2789, 0.467], ["O", "4a", 0.1845, 0.0078, 0.7559]], "relaxed_in": "r²SCAN", "starting_structure": "a calculated one from the Alexandria database"}, "ground_state": {"method": "r²SCAN", "program": "dft", "energy_above_hull_meV_per_atom": 0, "magnetic_order": "none"}, "notes_on_the_results": {"notes": ["The electrons' response keeps r²SCAN's own gap, which is about 2.2 eV on its k-mesh, though a mesh can miss the band edges. The cell is clamped, as above its acoustic resonances, so the part that a piezoelectric strain adds is left out.", "An assumed error of 0.06 eV/Å² in the force constants could change the largest r by about 0.07 pm/V.", "The product n³r is largest for about the same light and field as r.", "The ratio of n³r to the clamped permittivity along the field is largest for about the same light and field as r."]}, "run_times": {"this_property": ["r²SCAN DFPT Raman tensors and χ⁽²⁾ with their ground state (16 atoms, 75 k-points, 144-point k-mesh for the density and further k-points of its own for the field's response): 3.3 min on 16 vCPUs (AMD EPYC).", "r²SCAN DFPT Γ-point phonons, permittivity and Born charges with their ground state (16 atoms, 72 k-points, further k-points of its own for the field's response): 52 s on 16 vCPUs (AMD EPYC).", "Together these used 66 vCPU-minutes."]}}